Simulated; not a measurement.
{"formula": "Li2GeO3", "space_group": "Cmc2_1", "property": "the electronic and static permittivities, Born charges and optical vibrations at Γ", "method": {"name": "the dielectric response, starting from the crystal as relaxed in RPBE", "program": "our DFT code", "run_in": "RPBE", "as_run": ["Our DFT code calculated the response to a field and the vibrations at Γ by perturbation theory in RPBE, for the relaxed crystal."], "by_quantity": ["birefringence: RPBE, of the electrons alone, at long wavelengths; in size", "refractive index: RPBE, of the electrons alone, at long wavelengths"], "in_general": "Perturbation theory gives the electronic permittivity and, except in most magnets, the Born charges. Where it can't take the ground state's functional, another stands in. Harmonic vibrations give the ions' part. Against measurements, r²SCAN's electronic permittivity was typically 5% off (HSE06's 2%), at worst 31% high or 66% low, and the top frequency 3%. Across 120 crystals, r²SCAN's static permittivity was typically 4% off below 20, and 21% above. Our DFT code gives the electrons' response and force constants. A repeat uses VASP. Our own scripts take slopes where runs give only forces or Berry phases, impose symmetry and sum rules, find the modes, and apply Gonze and Lee's formulas."}, "notes": ["Our DFT code calculated the response to a field and the vibrations at Γ by perturbation theory in RPBE, for the relaxed crystal."], "structure": {"cell": {"a": 9.823, "b": 5.618, "c": 5.004}, "sites": [["Li", "8b", 0.1759, 0.1549, 0], ["Ge", "4a", 0, 0.3232, 0.4845], ["O", "4a", 0, 0.3677, 0.8524], ["O", "8b", 0.1523, 0.1837, 0.3952]], "relaxed_in": "RPBE", "starting_structure": "a measured one from the Crystallography Open Database"}, "values": {"electronic_permittivity": 2.97, "static_permittivity": 7.3, "refractive_index": 1.724, "birefringence": 0.05, "lowest_optical_vibration_at_Γ_in_cm⁻¹": 150, "highest_vibration_at_Γ_without_the_longitudinal_shift_in_cm⁻¹": 750, "highest_vibration_at_Γ_with_the_longitudinal_shift_in_cm⁻¹": 835}, "notes_on_the_results": {"notes": ["Electronic permittivity ε∞, with the ions held: 2.91 along a, 2.92 along b and 3.08 along c, with a mean of 2.97. Well below the gap and above the vibrations, the mean gives a refractive index of 1.724, and the birefringence is 0.050.", "Born charges in e, as means over directions: Li +1.07, Ge +2.98 (principal values +2.67, +2.93 and +3.33), O1 −1.83 (principal values −2.83, −1.53 and −1.14), O2 −1.64 (principal values −2.05, −1.46 and −1.42). For a shift and a field along c they are +1.04, +3.33, −2.46 and −1.48.", "Static permittivity, with the ions free and the cell held: 6.66 along a, 6.78 along b and 8.49 along c, with a mean of 7.31. Of the 4.34 that the ions add to the mean, 0.81 comes from the vibration at 303 cm⁻¹ (kinetic energy 58% Li, 25% O and 16% Ge), 0.53 from that at 318 cm⁻¹ (85% Li and 14% O) and 0.49 from that at 430 cm⁻¹ (69% Li and 30% O). The lowest vibration that adds 0.1 or more is at 226 cm⁻¹ (81% O and 19% Li), and adds 0.23. The polar vibrations' mean frequency, weighted by what each adds and taken over inverse squares, is 355 cm⁻¹.", "Optical vibrations at Γ, without the longitudinal shift, run from 150 to 750 cm⁻¹, and number 33. The lowest one's kinetic energy is 61% Ge and 33% O, and the highest one's 91% O. With the field that a long polar wave brings, the highest frequency in any direction is 835 cm⁻¹, and that vibration's kinetic energy is 75% O and 20% Ge."]}, "run_times": {"this_calculation": ["Our DFT code, RPBE DFPT Γ-point phonons, permittivity and Born charges with their ground state (12 atoms, 72 k-points, 288-point k-mesh for the field's response in a reduced basis): 55 s on 16 vCPUs (Intel Xeon)."]}}